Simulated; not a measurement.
{"subject": "Diffusion of one V adatom on Os(0001)", "series": ["Adatoms on Os(0001), in which the adatom changes", "V adatoms on metals' close-packed faces, in which the substrate's metal changes"], "substrate": "The cell has Os₆₄ and one adatom, in 10.92 × 10.92 Å at 60°, and is 22.0 Å high. It was cut from the hcp crystal (a = 2.731 Å in r²SCAN+rVV10, and r²SCAN+rVV10's c/a of 1.578), with close-packed rows along x, and its lowest 32 atoms are held. The clean slab was relaxed in each semilocal method, also from one random shake, which found nothing lower by over 0.02 eV. No other reconstruction was tried, whatever the real face does.", "method": {"r²SCAN+rVV10": "Plane-wave PAW in the DFT code, with a cutoff of 570 eV (the middle of a smooth one), 3 × 3 k-points centred on Γ, Gaussian smearing of 0.15 eV extrapolated to zero, and a dipole correction. Spin is collinear, with a free moment. Each site and saddle is converged to 0.03 eV/Å on DFT's own forces, and each saddle's DFT curvature along its path is negative or nearly zero, unless a doubt says otherwise. Forces had an SCF tolerance of 1e-6 eV an atom, which is looser than the default. Each energy had the default, and the program's search for lower electronic states.", "PBEsol": "Converged in the same way at its own lattice constant (-0.1%), with a cutoff of 420 eV. Its points began at r²SCAN+rVV10's, and it had no search of its own for other sites or paths.", "RPBE": "Converged in the same way at its own lattice constant (+1.2%), with a cutoff of 420 eV. Its points began at r²SCAN+rVV10's, and it had no search of its own for other sites or paths.", "search": "The learned potential PET-OMat-S v1.0.0, corrected to this case's 16 r²SCAN+rVV10 points, proposed the structures. From 6 unlike places it found 2 sites and traced 2 paths between sites, and 1 exchange with one surface atom, of which DFT followed the lowest if it came within about 0.6 eV of the hops. Every energy here is DFT's, but which sites a saddle joins, and the stability of each point in other directions, rest on that corrected potential. An exchange that DFT didn't follow can still end far below the adatom's lowest site.", "left_out": "The energies have no zero-point or thermal part, and no spin–orbit coupling. The cell is neutral, and the surface has no defects but those named."}, "known_errors": ["Against 87 measured barriers on flat faces, mostly of metals, r²SCAN+rVV10's median error is 26% (0.08 eV), more often too high than too low, which misses our mark of 20%. Between cases that share an adatom or a substrate and differ by over 0.1 eV, it has the right order in 169 of 186 pairs, with a mean error of 47% of the mean difference. The measurements have errors too, and those of different laboratories sometimes differ severalfold. On the 67 that all three have, the median errors are 25% in r²SCAN+rVV10, 26% in PBEsol and 19% in RPBE.", "Against 26 measured adsorption energies of metal atoms, nearly all on metals, r²SCAN+rVV10's median error is 26% (0.53 eV; always guessing the measured median gives 15%), and it binds too strongly in 21. That misses our mark of 10%.", "A harder search from other starts, begun on another potential, was made for 24 random cases of this sort. It changed none of 31 barriers by over 0.03 eV, and 2 more had a value in only one of the searches. Rearranged structures are only met by chance, and it met one over 0.1 eV below the usual search's lowest in 1 of those cases. In one its lowest site was 1.6 eV (20%) higher.", "In 15 random cases on flat metals, two more layers with a finer k-mesh and more vacuum changed barriers by a mean of 0.01 eV (2% of their mean size) and at most 0.03 eV, and adsorption energies by a mean of 0.04 eV (1% or less of their mean size) and at most 0.14 eV. In 1 case the larger cell gave no barrier. In one more the two cells' lowest sites were unlike structures, 2.8 eV apart.", "In 11 random cases on flat metals, a wider cell changed barriers by a mean of 0.01 eV (3% of their mean size) and at most 0.07 eV, and adsorption energies by a mean of 0.04 eV (1% of their mean size) and at most 0.11 eV. In one more the two cells' lowest sites were unlike structures, 1.1 eV apart."], "meanings": "An adsorption energy is from the clean slab and the free atom, and is negative where the atom binds. A barrier for hopping is the highest saddle on the lowest route that was found from the adatom's lowest site to a copy of it, less that site's energy. A structure counts as rearranged, and not as a site, if an atom of the slab has left its place, or if the adatom lies over 2 Å below where it would touch the slab from above (by covalent radii).", "energies_eV": {"barrier for hopping, in the easiest direction": {"r²SCAN+rVV10": 0.513, "PBEsol": 0.513, "RPBE": 0.481}, "adsorption energy": {"r²SCAN+rVV10": -5.119, "PBEsol": -6.014, "RPBE": -4.968}}, "agreement_between_methods": ["The barrier for hopping spans 0.032 eV among these 3 methods, or 6% of their mean size.", "The adsorption energy spans 1.046 eV among these 3 methods, or 19% of their mean size.", "They agree on the sign of each energy that more than one of them gives."], "rates_per_second": {"about": "At 25, 100, 250 and 400 °C, for crossing one copy of that saddle from the site that its barrier counts from, by transition-state theory with no tunnelling or recrossing. Every method takes r²SCAN+rVV10's prefactors, which treat the adatom alone, on a held slab, as a quantum harmonic oscillator. The prefactors haven't been checked against measurements, and an error of 0.1 eV in a barrier changes a rate 49-fold at 25 °C and 5.6-fold at 400 °C.", "hopping, in the easiest direction": {"prefactor": "5.7e12, 5.6e12, 5.5e12, 5.4e12 (from vibrations of 4.5, 4.5 and 9.7 THz at the site, and 5.1 and 7.2 THz across the saddle)", "r²SCAN+rVV10": "1.2e4, 6.6e5, 6.3e7, 7.9e8", "PBEsol": "1.2e4, 6.6e5, 6.3e7, 7.9e8", "RPBE": "4.2e4, 1.8e6, 1.3e8, 1.4e9", "fastest_over_slowest": "3.5, 2.7, 2, 1.7"}}, "routes_in_r²SCAN+rVV10": {"barrier for hopping, in the easiest direction": "Routes of this height span the whole plane. On the corrected potential one of them has 2 moves, of 1.6 and 1.6 Å, and advances by (-1.4, 2.4) Å."}, "sites_and_saddles_in_r²SCAN+rVV10": {"lowest site": {"place": "an hcp hollow (above an atom of the second layer)", "nearest_neighbours_A": "3 Os at 2.35", "height_over_the_clean_slab's_outermost_atom_A": 1.74, "most_displaced_atom_of_the_slab": "Os, by 0.10 Å", "adatom's_Bader_charge_e": 0.92, "adatom's_Hirshfeld_moment_muB": 0.0, "change_in_the_work_function_eV": -0.87, "atoms_around_the_adatom_A": "V 0.00 0.00 0.00; Os 1.43 -0.83 -1.67; Os -1.43 -0.83 -1.67; Os 0.00 1.65 -1.67; Os 0.00 -3.17 -1.73; Os 2.75 1.59 -1.73; Os -2.75 1.59 -1.73; Os 0.00 0.00 -3.84"}, "saddle of the hop": {"energy_over_the_lowest_site_eV": 0.513, "place": "0.3 Å from a bridge", "nearest_neighbours_A": "2 Os at 2.29, 1 Os at 2.72", "height_over_the_clean_slab's_outermost_atom_A": 1.79, "most_displaced_atom_of_the_slab": "Os, by 0.12 Å", "adatom's_Bader_charge_e": 0.91, "adatom's_Hirshfeld_moment_muB": 0.88, "cell's_moment_muB": 0.6, "change_in_the_work_function_eV": -0.9, "adatom's_rough_share_of_the_motion_along_the_path": 0.95, "atoms_around_the_adatom_A": "V 0.00 0.00 0.00; Os -0.94 1.15 -1.74; Os 0.53 -1.39 -1.74; Os 1.83 1.06 -1.71; Os -2.29 -1.32 -1.75; Os 0.47 3.43 -1.79; Os 3.21 -1.31 -1.79; Os -0.90 -0.52 -3.88"}, "other site 1": {"energy_over_the_lowest_site_eV": 0.426, "place": "an fcc hollow (above no atom of the second layer)", "nearest_neighbours_A": "3 Os at 2.36", "height_over_the_clean_slab's_outermost_atom_A": 1.78, "most_displaced_atom_of_the_slab": "Os, by 0.09 Å", "adatom's_Bader_charge_e": 0.93, "adatom's_Hirshfeld_moment_muB": 0.0, "change_in_the_work_function_eV": -0.87, "atoms_around_the_adatom_A": "V 0.00 0.00 0.00; Os 0.00 -1.62 -1.71; Os 1.41 0.81 -1.71; Os -1.41 0.81 -1.71; Os 2.75 -1.59 -1.76; Os -2.75 -1.59 -1.76; Os 0.00 3.17 -1.76; Os 1.36 -0.79 -3.88; Os -1.36 -0.79 -3.88; Os 0.00 1.58 -3.88"}}, "clean_surface": {"work_function_eV": {"r²SCAN+rVV10": 5.48, "PBEsol": 5.47, "RPBE": 5.2}, "top_layer's_d_band_centre_from_the_Fermi_level_eV": {"r²SCAN+rVV10": {"Os": -1.7}}}, "free_atom": {"moment_muB": {"r²SCAN+rVV10": 5.0, "PBEsol": 5.0, "RPBE": 5.0}, "has_fractional_occupations_in": ["PBEsol"], "note": "Each is that method's lowest state, while the real atom has 3 unpaired electrons (by ASE's table)."}, "run_times": ["r²SCAN+rVV10 relaxation of a bulk metal in the DFT code (2 atoms): 18 s on 8 vCPUs (AMD EPYC).", "r²SCAN+rVV10 relaxation of a clean slab (64 atoms): 483 s on 16 vCPUs (AMD EPYC).", "search for sites and paths on the learned potential PET-OMat-S v1.0.0 (65 atoms): 109 s on 8 vCPUs (Intel Xeon).", "r²SCAN+rVV10 single points that steer the search in the DFT code, 2 runs (65 atoms): 19 to 31 s each on one H100.", "search for sites and paths on the learned potential PET-OMat-S v1.0.0, corrected to the DFT points so far, 2 runs (65 atoms): 95 to 178 s each on 8 vCPUs (AMD EPYC).", "r²SCAN+rVV10 points that settle a minimum, and its search for lower states, in the DFT code, 2 runs (65 atoms): 57 to 81 s each on one H100.", "r²SCAN+rVV10 points that settle a saddle, and its search for lower states, in the DFT code (65 atoms): 100 s on one H100.", "r²SCAN+rVV10 single point of a clean slab, with the search for lower states, in the DFT code (64 atoms): 1,715 s on 16 vCPUs (Intel Xeon).", "r²SCAN+rVV10 states of a free atom in the DFT code (1 atoms): 83 s on 8 vCPUs (AMD EPYC).", "r²SCAN+rVV10 single points for the adatom's vibrations in the DFT code, 2 runs (65 atoms): 28 to 54 s each on one H100.", "PBEsol relaxation of a bulk metal in the DFT code (2 atoms): 9 s on 8 vCPUs (AMD EPYC).", "PBEsol relaxation of a clean slab, 2 runs (64 atoms): 23 to 319 s each on 16 vCPUs (AMD EPYC).", "PBEsol single point of a clean slab, with the search for lower states, in the DFT code (64 atoms): 318 s on 16 vCPUs (AMD EPYC).", "PBEsol states of a free atom in the DFT code (1 atoms): 22 s on 8 vCPUs (AMD EPYC).", "PBEsol points that settle a minimum, and its search for lower states, in the DFT code (65 atoms): 43 s on one H100.", "PBEsol points that settle a saddle, and its search for lower states, in the DFT code (65 atoms): 45 s on one H100.", "RPBE relaxation of a bulk metal in the DFT code (2 atoms): 9 s on 8 vCPUs (AMD EPYC).", "RPBE relaxation of a clean slab, 2 runs (64 atoms): 32 to 323 s each on 16 vCPUs (AMD EPYC).", "RPBE single point of a clean slab, with the search for lower states, in the DFT code (64 atoms): 361 s on 16 vCPUs (AMD EPYC).", "RPBE states of a free atom in the DFT code (1 atoms): 31 s on 8 vCPUs (AMD EPYC).", "RPBE points that settle a minimum, and its search for lower states, in the DFT code (65 atoms): 28 s on one H100.", "RPBE points that settle a saddle, and its search for lower states, in the DFT code (65 atoms): 63 s on one H100."]}